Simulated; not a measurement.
{"material": "amorphous Ta₁O₂.₁₄N₀.₂₄ on monolayer WSe₂", "family": "amorphous insulators on monolayer channels", "design": {"channel": "WSe2", "host": "Ta", "guest": null, "share": 0.4, "nitrogen": 0.1}, "what": "one periodic stack of amorphous Ta₁O₂.₁₄N₀.₂₄ and monolayer WSe₂, with two interfaces", "formula": "Ta35W12H8N9O78Se24", "method": "A stack is periodic, with one perfect trigonal prismatic sheet of 12 formula units between the two faces of a film of the insulator. The film was melted and quenched alone by the learned potential PET-MAD, with every mass set to 25 u, and four hydrogens on each face, which extra anions balance (two H₂O in an oxide). Restraints kept it within 21 Å, the anions apart, and each hydrogen on an anion near its face. That potential, with D3's dispersion, laid the sheet on the film and set the stack's height. Then r²SCAN+rVV10 relaxed its atoms for up to about eight steps at Γ, and r²SCAN at one other k-point lined up the sheet and the film's middle by the potentials at their atoms. The insulator's edges are medians over 6 cells of the glass alone, which PET-MAD quenched and r²SCAN relaxed. They are from PBE0 with 1/ε∞ of exact exchange, in one snapshot of PET-MAD's zero-point and 300 K vibrations. The sheet is cut from the 2H crystal, as r²SCAN+rVV10 relaxes that. Its edges are the free sheet's in HSE06, each moved as spin–orbit coupling moves r²SCAN's. The code is our DFT code, but for the crystal, the spin–orbit shifts and the glass's ε∞, which are VASP's.", "check_against_measurements": {"summary": "This method failed its check, against 20 barriers for holes by photoemission on MoS₂ and WS₂ of one or more layers. A change of insulator was 1.31 eV off (root mean square), where 0.5 was allowed and predicting no change gives 1.28. The values were 1.0 eV off, and the worst, one each of TiO₂ and ZnO, 2.5 eV. Three changes of channel on silica were 0.95 eV off, against 0.57. Six conduction edges by internal photoemission were from 0.4 eV too low to 1.4 eV too high. These figures are from before hydrogen was tethered to the anions in the melt. The channel's gap, which the barrier for electrons subtracts, is unchecked, as are the density, the permittivity and the bonds.", "properties": {}}, "caveats": ["The barriers rest on the dipoles of the film's faces, which the potential and the assumed amount of hydrogen set, and the standard errors leave that out. The potential feels no long-range field, and nothing keeps a film unpolarised. So a stack's barriers are for the film's middle, between faces whose own can differ by 2 eV. An insulator that is grown on a sheet may meet it quite differently, and its screening of the sheet's gap isn't included.", "A stack has a gap if r²SCAN gives it over 0.3 eV at its one k-point. The others are averaged in, and the mean is unsound if they are the majority.", "By our own rule, a cell is partly crystallised if its cations' strongest Bragg peak is over half a perfect crystal's. Glassy ones have 0.15 to 0.4 of it, and some lie between.", "The hybrid's gaps of these glasses can miss those of real films by about 2 eV either way. Silica's is 9.9 eV against a measured 8.9 (Afanas'ev and Stesmans, 2000).", "The quick quench leaves defects in some films, such as molecules of water, or silicon with under four anions."], "this_stack": {"electron_barrier_ev": 0.368, "hole_barrier_ev": 2.649, "r2scan_gap_at_one_k_point_ev": 0.039}, "mean_of_all_stacks": {"electron_barrier_ev": 0.1, "hole_barrier_ev": 2.92, "percent_with_a_gap": 93.75}, "partly_crystallised": false, "strongest_bragg_peak_of_the_cations": 0.252, "closest_pair_across_without_hydrogen": {"atoms": "Se–O", "angstrom": 3.06}, "hydrogens_on_no_anion": 0, "oxygens_with_two_or_more_hydrogens": 1, "quench_ps": 14.1, "structure_from_learned_potential": {"lattice_angstrom": [[11.424, 0.0, 0.0], [-5.712, 9.894, 0.0], [0.0, 0.0, 26.165]], "sites_fractional": [["W", 0.1912, 0.6718, 0.0741], ["Se", 0.8566, 0.3375, 0.0105], ["Se", 0.8574, 0.3391, 0.1376], ["W", 0.3579, 0.0047, 0.0754], ["Se", 0.0237, 0.6724, 0.0111], ["Se", 0.0218, 0.6716, 0.1362], ["W", 0.1904, 0.1713, 0.0749], ["Se", 0.8573, 0.839, 0.0106], ["Se", 0.856, 0.838, 0.138], ["W", 0.3577, 0.5049, 0.074], ["Se", 0.0239, 0.1705, 0.011], ["Se", 0.0232, 0.1716, 0.1382], ["W", 0.5237, 0.8381, 0.0744], ["Se", 0.1905, 0.5046, 0.0108], ["Se", 0.1904, 0.5042, 0.137], ["W", 0.5238, 0.3385, 0.0745], ["Se", 0.1927, 0.0052, 0.0122], ["Se", 0.1901, 0.0048, 0.1387], ["W", 0.6898, 0.6716, 0.0741], ["Se", 0.3567, 0.337, 0.0108], ["Se", 0.3572, 0.3389, 0.138], ["W", 0.8566, 0.0047, 0.0746], ["Se", 0.5238, 0.6719, 0.0104], ["Se", 0.5234, 0.6713, 0.1379], ["W", 0.6905, 0.1714, 0.0745], ["Se", 0.3573, 0.839, 0.0109], ["Se", 0.3567, 0.8368, 0.1382], ["W", 0.8551, 0.5036, 0.0738], ["Se", 0.5235, 0.1711, 0.0113], ["Se", 0.5247, 0.1724, 0.1383], ["W", 0.0236, 0.8401, 0.0745], ["Se", 0.6896, 0.5047, 0.0104], ["Se", 0.6905, 0.5056, 0.1377], ["W", 0.0231, 0.3373, 0.0742], ["Se", 0.6905, 0.0049, 0.0108], ["Se", 0.6899, 0.0046, 0.1381], ["O", 0.9564, 0.5906, 0.5539], ["O", 0.3721, 0.2603, 0.7531], ["N", 0.2561, 0.998, 0.349], ["Ta", 0.1123, 0.4633, 0.4495], ["O", 0.2637, 0.5761, 0.3052], ["Ta", 0.7865, 0.0244, 0.6695], ["N", 0.9658, 0.0038, 0.3071], ["O", 0.8628, 0.9491, 0.6194], ["Ta", 0.2936, 0.7024, 0.7916], ["Ta", 0.18, 0.8577, 0.4041], ["Ta", 0.9464, 0.1093, 0.7937], ["O", 0.7287, 0.1457, 0.7155], ["O", 0.2423, 0.7311, 0.7266], ["Ta", 0.9389, 0.1531, 0.3114], ["Ta", 0.4965, 0.4787, 0.4338], ["Ta", 0.1715, 0.363, 0.8482], ["O", 0.0014, 0.0273, 0.4618], ["N", 0.0952, 0.1612, 0.565], ["O", 0.9178, 0.7659, 0.873], ["O", 0.0841, 0.8033, 0.4721], ["O", 0.523, 0.52, 0.7905], ["O", 0.326, 0.354, 0.8652], ["O", 0.3247, 0.3056, 0.3257], ["O", 0.363, 0.4953, 0.3964], ["O", 0.9516, 0.1452, 0.381], ["N", 0.9421, 0.4024, 0.4751], ["Ta", 0.2443, 0.4274, 0.3372], ["O", 0.7822, 0.1022, 0.8061], ["O", 0.9589, 0.2024, 0.6514], ["Ta", 0.1272, 0.2663, 0.6218], ["N", 0.6671, 0.5801, 0.6957], ["Ta", 0.7783, 0.3752, 0.4522], ["N", 0.1911, 0.0495, 0.3922], ["O", 0.5863, 0.6783, 0.5897], ["Ta", 0.6869, 0.1155, 0.5435], ["O", 0.4824, 0.0829, 0.7618], ["O", 0.8041, 0.6547, 0.6048], ["O", 0.4616, 0.2987, 0.4201], ["Ta", 0.592, 0.706, 0.513], ["O", 0.2218, 0.6434, 0.4656], ["O", 0.532, 0.2097, 0.3247], ["O", 0.5866, 0.4269, 0.6008], ["O", 0.7628, 0.8547, 0.524], ["O", 0.7439, 0.2942, 0.3842], ["N", 0.6728, 0.6412, 0.4604], ["O", 0.344, 0.904, 0.4413], ["O", 0.1454, 0.6302, 0.2357], ["O", 0.3838, 0.6687, 0.5438], ["O", 0.4731, 0.7469, 0.7751], ["Ta", 0.5354, 0.5428, 0.6367], ["Ta", 0.4536, 0.3465, 0.8151], ["O", 0.6742, 0.321, 0.7289], ["O", 0.6652, 0.8483, 0.6962], ["O", 0.9268, 0.429, 0.3092], ["O", 0.0968, 0.2898, 0.7829], ["Ta", 0.9811, 0.9849, 0.3893], ["Ta", 0.9229, 0.8216, 0.6296], ["O", 0.7099, 0.3922, 0.2605], ["O", 0.5203, 0.7806, 0.4654], ["N", 0.45, 0.4918, 0.5034], ["O", 0.7472, 0.7728, 0.7821], ["Ta", 0.3778, 0.1945, 0.3588], ["Ta", 0.7311, 0.2896, 0.3136], ["O", 0.7744, 0.1546, 0.2927], ["O", 0.971, 0.599, 0.7038], ["O", 0.4442, 0.579, 0.6911], ["Ta", 0.3015, 0.4817, 0.5465], ["Ta", 0.7786, 0.6708, 0.4009], ["O", 0.795, 0.4236, 0.649], ["O", 0.2316, 0.1958, 0.6621], ["O", 0.8883, 0.5439, 0.9], ["O", 0.5255, 0.9556, 0.5329], ["O", 0.0676, 0.4222, 0.8876], ["O", 0.843, 0.1134, 0.5267], ["O", 0.3337, 0.1306, 0.8458], ["O", 0.9905, 0.9773, 0.8101], ["O", 0.7088, 0.2785, 0.5786], ["O", 0.9993, 0.6995, 0.2903], ["O", 0.5961, 0.3169, 0.8206], ["Ta", 0.5852, 0.6869, 0.7415], ["O", 0.9087, 0.0529, 0.7273], ["Ta", 0.6791, 0.2262, 0.6569], ["O", 0.0308, 0.1772, 0.8691], ["O", 0.2597, 0.8158, 0.5468], ["O", 0.1062, 0.0302, 0.9072], ["O", 0.8508, 0.3568, 0.8062], ["Ta", 0.0849, 0.5974, 0.3039], ["Ta", 0.4192, 0.0371, 0.8279], ["O", 0.7979, 0.853, 0.3923], ["Ta", 0.1086, 0.78, 0.7057], ["Ta", 0.0805, 0.7707, 0.5422], ["O", 0.1834, 0.3811, 0.4895], ["O", 0.1042, 0.628, 0.8193], ["Ta", 0.7803, 0.5135, 0.7191], ["Ta", 0.9654, 0.4894, 0.8541], ["O", 0.1033, 0.4159, 0.3791], ["Ta", 0.9453, 0.0199, 0.5293], ["O", 0.2693, 0.5361, 0.817], ["O", 0.099, 0.3005, 0.2902], ["O", 0.0048, 0.8878, 0.5568], ["O", 0.2481, 0.9754, 0.7016], ["Ta", 0.3485, 0.1555, 0.6946], ["O", 0.3505, 0.4182, 0.6079], ["Ta", 0.9123, 0.7845, 0.8027], ["O", 0.5925, 0.1053, 0.8515], ["O", 0.3323, 0.8484, 0.8369], ["O", 0.0818, 0.8164, 0.774], ["Ta", 0.3823, 0.8125, 0.494], ["O", 0.7121, 0.4446, 0.5068], ["O", 0.9841, 0.8082, 0.3798], ["O", 0.8403, 0.5487, 0.4164], ["O", 0.9458, 0.8211, 0.6996], ["O", 0.6213, 0.5497, 0.3677], ["N", 0.6842, 0.0752, 0.6221], ["O", 0.8291, 0.5893, 0.7854], ["O", 0.156, 0.7053, 0.3655], ["Ta", 0.7602, 0.4724, 0.5759], ["O", 0.4951, 0.1789, 0.6532], ["Ta", 0.6891, 0.2012, 0.786], ["O", 0.6665, 0.1969, 0.4831], ["O", 0.1399, 0.422, 0.5886], ["O", 0.0862, 0.8026, 0.6274], ["H", 0.985, 0.9504, 0.2808], ["H", 0.9941, 0.7535, 0.3183], ["H", 0.626, 0.3877, 0.2518], ["H", 0.1035, 0.6626, 0.2114], ["H", 0.1873, 0.0598, 0.8863], ["H", 0.8995, 0.6767, 0.8895], ["H", 0.0441, 0.9356, 0.899], ["H", 0.0559, 0.1096, 0.8876]]}, "structure_after_r2scan": {"lattice_angstrom": [[11.424, 0.0, 0.0], [-5.712, 9.894, 0.0], [0.0, 0.0, 26.165]], "sites_fractional": [["W", 0.2424, 0.7148, 0.0676], ["Se", 0.9078, 0.3811, 0.004], ["Se", 0.9086, 0.3819, 0.132], ["W", 0.409, 0.0479, 0.0687], ["Se", 0.0746, 0.7151, 0.0039], ["Se", 0.0746, 0.7162, 0.1299], ["W", 0.2422, 0.215, 0.0683], ["Se", 0.9069, 0.8811, 0.0043], ["Se", 0.9085, 0.882, 0.1319], ["W", 0.4082, 0.548, 0.0678], ["Se", 0.0755, 0.2153, 0.0044], ["Se", 0.0748, 0.2152, 0.1319], ["W", 0.5751, 0.8818, 0.0681], ["Se", 0.2417, 0.5478, 0.0037], ["Se", 0.2422, 0.5483, 0.1316], ["W", 0.575, 0.3816, 0.0685], ["Se", 0.2445, 0.0492, 0.0047], ["Se", 0.2417, 0.0483, 0.1322], ["W", 0.7415, 0.7146, 0.0683], ["Se", 0.4087, 0.3811, 0.0042], ["Se", 0.4082, 0.3819, 0.1321], ["W", 0.9079, 0.0482, 0.068], ["Se", 0.5752, 0.715, 0.0042], ["Se", 0.5746, 0.7146, 0.1318], ["W", 0.7422, 0.2151, 0.0682], ["Se", 0.4089, 0.8823, 0.004], ["Se", 0.4079, 0.8802, 0.1321], ["W", 0.9069, 0.5471, 0.0676], ["Se", 0.5752, 0.2149, 0.0046], ["Se", 0.5756, 0.215, 0.1323], ["W", 0.0752, 0.8834, 0.0676], ["Se", 0.7402, 0.5476, 0.0043], ["Se", 0.742, 0.5483, 0.1322], ["W", 0.075, 0.3821, 0.068], ["Se", 0.7417, 0.0486, 0.0041], ["Se", 0.7417, 0.0482, 0.1321], ["O", 0.9401, 0.5778, 0.5587], ["O", 0.337, 0.2315, 0.7614], ["N", 0.2327, 0.9823, 0.3483], ["Ta", 0.1, 0.4469, 0.4523], ["O", 0.2401, 0.5614, 0.3043], ["Ta", 0.7725, 0.0082, 0.6716], ["N", 0.9546, 0.996, 0.3099], ["O", 0.8513, 0.9361, 0.6214], ["Ta", 0.2833, 0.6921, 0.7919], ["Ta", 0.1602, 0.8423, 0.4037], ["Ta", 0.9306, 0.0999, 0.7959], ["O", 0.7079, 0.1231, 0.7176], ["O", 0.2383, 0.7238, 0.7249], ["Ta", 0.9211, 0.1431, 0.3155], ["Ta", 0.4849, 0.4679, 0.432], ["Ta", 0.14, 0.3519, 0.8496], ["O", 0.9943, 0.0188, 0.465], ["N", 0.0847, 0.1481, 0.5692], ["O", 0.9237, 0.7734, 0.8717], ["O", 0.0652, 0.7856, 0.4737], ["O", 0.5007, 0.5056, 0.7925], ["O", 0.2956, 0.341, 0.8688], ["O", 0.3104, 0.2928, 0.3271], ["O", 0.3585, 0.4925, 0.3942], ["O", 0.934, 0.1352, 0.3859], ["N", 0.9278, 0.3855, 0.4774], ["Ta", 0.2301, 0.4162, 0.3367], ["O", 0.757, 0.0727, 0.8068], ["O", 0.9434, 0.1907, 0.6522], ["Ta", 0.1133, 0.2589, 0.624], ["N", 0.6575, 0.5593, 0.7009], ["Ta", 0.7648, 0.3629, 0.4556], ["N", 0.1757, 0.0333, 0.3926], ["O", 0.5745, 0.6681, 0.589], ["Ta", 0.6751, 0.1023, 0.5466], ["O", 0.461, 0.0698, 0.7672], ["O", 0.778, 0.6374, 0.6106], ["O", 0.4456, 0.2865, 0.4212], ["Ta", 0.5805, 0.6983, 0.5127], ["O", 0.2072, 0.6269, 0.4695], ["O", 0.5141, 0.1913, 0.3269], ["O", 0.5708, 0.4071, 0.6038], ["O", 0.752, 0.8452, 0.5246], ["O", 0.7252, 0.2857, 0.3875], ["N", 0.6595, 0.6284, 0.462], ["O", 0.3241, 0.8857, 0.4421], ["O", 0.1057, 0.5932, 0.232], ["O", 0.3755, 0.6623, 0.5457], ["O", 0.4656, 0.7374, 0.7759], ["Ta", 0.5365, 0.5364, 0.6369], ["Ta", 0.4234, 0.3338, 0.8202], ["O", 0.6605, 0.3033, 0.7348], ["O", 0.6568, 0.8296, 0.6975], ["O", 0.9114, 0.4176, 0.3146], ["O", 0.0684, 0.2843, 0.7827], ["Ta", 0.9624, 0.9759, 0.3901], ["Ta", 0.9084, 0.8068, 0.6322], ["O", 0.6969, 0.3812, 0.2628], ["O", 0.5065, 0.772, 0.4657], ["N", 0.4375, 0.4856, 0.502], ["O", 0.7368, 0.7519, 0.784], ["Ta", 0.359, 0.1785, 0.3601], ["Ta", 0.7108, 0.2762, 0.3166], ["O", 0.7565, 0.1445, 0.2958], ["O", 0.9612, 0.588, 0.7066], ["O", 0.4388, 0.5638, 0.6915], ["Ta", 0.295, 0.4745, 0.5478], ["Ta", 0.7687, 0.6598, 0.4032], ["O", 0.7791, 0.4093, 0.6549], ["O", 0.225, 0.2005, 0.666], ["O", 0.8831, 0.5539, 0.9], ["O", 0.5126, 0.9443, 0.534], ["O", 0.0416, 0.423, 0.8831], ["O", 0.8315, 0.1018, 0.5296], ["O", 0.3032, 0.1055, 0.8569], ["O", 0.9868, 0.9725, 0.8071], ["O", 0.7054, 0.268, 0.5836], ["O", 0.9845, 0.6893, 0.2879], ["O", 0.5584, 0.2964, 0.8292], ["Ta", 0.5707, 0.6692, 0.744], ["O", 0.8965, 0.0433, 0.728], ["Ta", 0.6633, 0.2107, 0.661], ["O", 0.0069, 0.1677, 0.8673], ["O", 0.2464, 0.8072, 0.5486], ["O", 0.0929, 0.0228, 0.9049], ["O", 0.8211, 0.3309, 0.8119], ["Ta", 0.066, 0.5833, 0.3025], ["Ta", 0.4011, 0.0263, 0.8345], ["O", 0.7822, 0.8395, 0.3956], ["Ta", 0.1026, 0.7676, 0.7056], ["Ta", 0.0662, 0.7573, 0.5432], ["O", 0.1708, 0.3654, 0.4922], ["O", 0.0932, 0.6189, 0.8144], ["Ta", 0.7705, 0.4952, 0.7244], ["Ta", 0.9398, 0.4931, 0.8483], ["O", 0.0949, 0.3977, 0.3825], ["Ta", 0.9359, 0.0089, 0.5312], ["O", 0.2546, 0.5253, 0.8154], ["O", 0.0826, 0.2855, 0.2921], ["O", 0.9908, 0.8727, 0.5591], ["O", 0.2271, 0.9671, 0.6997], ["Ta", 0.3316, 0.1477, 0.6987], ["O", 0.3481, 0.4158, 0.6078], ["Ta", 0.9104, 0.7819, 0.8007], ["O", 0.5763, 0.091, 0.8561], ["O", 0.3249, 0.8369, 0.8386], ["O", 0.0802, 0.8118, 0.7735], ["Ta", 0.3675, 0.8015, 0.4953], ["O", 0.6987, 0.4326, 0.5112], ["O", 0.9683, 0.7934, 0.382], ["O", 0.8304, 0.5396, 0.4229], ["O", 0.9306, 0.8048, 0.7022], ["O", 0.615, 0.5357, 0.3685], ["N", 0.6678, 0.0588, 0.6245], ["O", 0.8346, 0.5747, 0.7923], ["O", 0.1408, 0.6922, 0.3641], ["Ta", 0.7481, 0.4575, 0.5796], ["O", 0.4819, 0.1694, 0.6593], ["Ta", 0.6672, 0.1738, 0.7893], ["O", 0.6525, 0.1874, 0.488], ["O", 0.1294, 0.4119, 0.5887], ["O", 0.0713, 0.7877, 0.6295], ["H", 0.9863, 0.9555, 0.2825], ["H", 0.9807, 0.7453, 0.3153], ["H", 0.623, 0.3958, 0.2549], ["H", 0.0755, 0.6393, 0.209], ["H", 0.1873, 0.0605, 0.8832], ["H", 0.9024, 0.6808, 0.8896], ["H", 0.0305, 0.9269, 0.8946], ["H", 0.0512, 0.0781, 0.8921]]}, "definitions": "The barrier for holes is the channel's valence edge less the insulator's, and that for electrons is the insulator's conduction edge less the channel's. By our own rule, the glass's valence edge passes over one filled level for every 20 anions, which in oxides usually puts it 0.2 to 0.7 eV under the highest, and with nitrogen can put it further. Its conduction edge passes over up to as many empty levels that are spread over fewer than ten atoms.", "run_times": ["r²SCAN and HSE06 on the channel in our DFT code, 2 runs (3 to 12 atoms): 24 to 45 s each on 16 vCPUs (AMD EPYC, Intel Xeon).", "melt, quench and vibrations of the glass with PET-MAD, 6 runs (98 atoms): 808 to 2,066 s each on 4 vCPUs (AMD EPYC, Intel Xeon).", "r²SCAN relaxation of the glass in our DFT code, 6 runs (98 atoms): 106 to 384 s each on 16 vCPUs (AMD EPYC).", "levels of the glass in our DFT code, once with HSE06 and twice with dielectric-dependent PBE0, 6 runs (98 atoms): 179 to 394 s each on 16 vCPUs (AMD EPYC).", "melt and quench of the film with PET-MAD, 16 runs (130 atoms): 721 to 2,483 s each on 4 vCPUs (AMD EPYC, Intel Xeon).", "relaxation of the sheet on the film with PET-MAD and D3, 16 runs (166 atoms): 182 to 641 s each on 4 vCPUs (AMD EPYC, Intel Xeon).", "r²SCAN+rVV10 relaxation of the stack in our DFT code, 16 runs (166 atoms): 84 to 147 s each on 16 vCPUs (AMD EPYC, Intel Xeon)."]}